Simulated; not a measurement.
{"material": "amorphous GaScO₃ on 4H-SiC", "family": "amorphous insulators on GaN and silicon carbide", "design": {"channel": "4H-SiC", "host": "Ga", "guest": "Sc", "share": 0.5, "nitrogen": 0}, "what": "one periodic stack of amorphous GaScO₃ and 4H-SiC(0001), with two interfaces", "formula": "Ga21Sc21C120H24O75Si120", "method": "Quenched from the melt with the learned potential PET-MAD, and partly relaxed in r²SCAN with the channel's inner planes held. The barriers use this stack's line-up, HSE06 edges for the channel, and dielectric-dependent PBE0 edges for the vibrating glass. The channel is two mirrored halves, whose backs are capped with hydrogen and face each other across a gap.", "check_against_measurements": {"summary": "Barriers for holes were compared with 18 photoemission values from three groups, mostly of simple oxides on GaN. A change of insulator within one group's values was 0.63 eV off, against 1.03 eV for predicting no change, but among the metal oxides alone it was hardly better than predicting no change. Barriers for electrons failed the same check (1.6 eV off, no better than no change), and oxynitrides, the interface's own dipole and the other properties are unchecked.", "properties": {"barrier for holes": {"bar": "missed, with an error in a change of 0.63 eV, where 0.5 was allowed and predicting no change gives 1.03", "least_change_taken_as_resolved": "0.65 eV"}}, "failed": {"barrier for electrons": "an error in a change of 1.63 eV, against a bar of 0.50 and 1.60 for predicting no change"}}, "known_limit": "Against 12 measured cases on GaN and SiC, ten of this method's conduction edges were within about 0.8 eV, as often high as low. MgO's was about 3 eV too low, and that of an oxide of Al and Ti 1.5 eV too high. So a change in the barrier for electrons between insulators was no better than predicting none.", "caveats": ["By our own rule, a cell is partly crystallised if its cations' strongest Bragg peak is over half a perfect crystal's. Glassy ones have 0.15 to 0.4 of it, and some lie between.", "The hybrid's gaps of these glasses can miss those of real films by about 2 eV either way. Silica's is 9.9 eV against a measured 8.9 (Afanas'ev and Stesmans, 2000), and MgO's barriers on GaN are 2.3 eV for holes and 0.1 for electrons, against a measured 1.2 and 2.8 (Supardan and colleagues, 2019)."], "quench_ps": 13.8, "partly_crystallised": false, "strongest_bragg_peak_of_the_cations": 0.323, "barriers_ev": {"electrons": 0.357, "holes": 1.939}, "r2scan_gap_at_one_k_point_ev": 2.999, "largest_force_left_ev_angstrom": 0.077, "structure_from_learned_potential": {"lattice_angstrom": [[9.228, 5.328, 0.0], [-9.228, 5.328, 0.0], [0.0, 0.0, 45.191]], "sites_fractional": [["Si", 0.9987, 0.4992, 0.6075], ["Si", 0.1658, 0.8338, 0.6053], ["Si", 0.0004, 0.0026, 0.6069], ["Si", 0.1667, 0.335, 0.6065], ["Si", 0.3334, 0.6675, 0.607], ["Si", 0.3298, 0.1666, 0.6061], ["Si", 0.5018, 0.5035, 0.6069], ["Si", 0.6638, 0.8328, 0.6063], ["Si", 0.4983, 0.0019, 0.6054], ["Si", 0.6674, 0.333, 0.6075], ["Si", 0.831, 0.6667, 0.6068], ["Si", 0.8317, 0.1671, 0.6068], ["C", 0.166, 0.6657, 0.593], ["C", 0.3321, 0.0016, 0.5919], ["C", 0.1657, 0.169, 0.5923], ["C", 0.3334, 0.5014, 0.5931], ["C", 0.4976, 0.8337, 0.5927], ["C", 0.4995, 0.3344, 0.5937], ["C", 0.6655, 0.6678, 0.5922], ["C", 0.832, 0.0001, 0.5931], ["C", 0.6663, 0.1664, 0.5923], ["C", 0.8337, 0.5002, 0.5931], ["C", 0.9991, 0.8346, 0.5929], ["C", 0.9991, 0.3332, 0.5931], ["Si", 0.1664, 0.6661, 0.5509], ["Si", 0.3332, 0.0005, 0.5504], ["Si", 0.1664, 0.1671, 0.5507], ["Si", 0.3334, 0.5003, 0.5509], ["Si", 0.4994, 0.8331, 0.5507], ["Si", 0.5001, 0.3337, 0.5513], ["Si", 0.6664, 0.6667, 0.5507], ["Si", 0.833, 1.0, 0.551], ["Si", 0.6668, 0.1667, 0.5507], ["Si", 0.8335, 0.4999, 0.5512], ["Si", 0.9996, 0.8335, 0.551], ["Si", 0.9996, 0.3332, 0.551], ["C", 0.1667, 0.5, 0.5369], ["C", 0.3333, 0.8333, 0.5369], ["C", 0.1667, 1.0, 0.5369], ["C", 0.3333, 0.3333, 0.5369], ["C", 0.5, 0.6667, 0.5369], ["C", 0.5, 0.1667, 0.5369], ["C", 0.6667, 0.5, 0.5369], ["C", 0.8333, 0.8333, 0.5369], ["C", 0.6667, 1.0, 0.5369], ["C", 0.8333, 0.3333, 0.5369], ["C", 0.0, 0.6667, 0.5369], ["C", 0.0, 0.1667, 0.5369], ["Si", 0.1667, 0.5, 0.495], ["Si", 0.3333, 0.8333, 0.495], ["Si", 0.1667, 1.0, 0.495], ["Si", 0.3333, 0.3333, 0.495], ["Si", 0.5, 0.6667, 0.495], ["Si", 0.5, 0.1667, 0.495], ["Si", 0.6667, 0.5, 0.495], ["Si", 0.8333, 0.8333, 0.495], ["Si", 0.6667, 1.0, 0.495], ["Si", 0.8333, 0.3333, 0.495], ["Si", 0.0, 0.6667, 0.495], ["Si", 0.0, 0.1667, 0.495], ["C", 0.1667, 0.6667, 0.481], ["C", 0.3333, 0.0, 0.481], ["C", 0.1667, 0.1667, 0.481], ["C", 0.3333, 0.5, 0.481], ["C", 0.5, 0.8333, 0.481], ["C", 0.5, 0.3333, 0.481], ["C", 0.6667, 0.6667, 0.481], ["C", 0.8333, 0.0, 0.481], ["C", 0.6667, 0.1667, 0.481], ["C", 0.8333, 0.5, 0.481], ["C", 0.0, 0.8333, 0.481], ["C", 0.0, 0.3333, 0.481], ["Si", 0.1667, 0.6667, 0.4393], ["Si", 0.3333, 0.0, 0.4393], ["Si", 0.1667, 0.1667, 0.4393], ["Si", 0.3333, 0.5, 0.4393], ["Si", 0.5, 0.8333, 0.4393], ["Si", 0.5, 0.3333, 0.4393], ["Si", 0.6667, 0.6667, 0.4393], ["Si", 0.8333, 0.0, 0.4393], ["Si", 0.6667, 0.1667, 0.4393], ["Si", 0.8333, 0.5, 0.4393], ["Si", 0.0, 0.8333, 0.4393], ["Si", 0.0, 0.3333, 0.4393], ["C", 1.0, 0.5, 0.4255], ["C", 0.1667, 0.8333, 0.4255], ["C", 0.0, 0.0, 0.4255], ["C", 0.1667, 0.3333, 0.4255], ["C", 0.3333, 0.6667, 0.4255], ["C", 0.3333, 0.1667, 0.4255], ["C", 0.5, 0.5, 0.4255], ["C", 0.6667, 0.8333, 0.4255], ["C", 0.5, 1.0, 0.4255], ["C", 0.6667, 0.3333, 0.4255], ["C", 0.8333, 0.6667, 0.4255], ["C", 0.8333, 0.1667, 0.4255], ["Si", 1.0, 0.5, 0.3835], ["Si", 0.1667, 0.8333, 0.3835], ["Si", 0.0, 0.0, 0.3835], ["Si", 0.1667, 0.3333, 0.3835], ["Si", 0.3333, 0.6667, 0.3835], ["Si", 0.3333, 0.1667, 0.3835], ["Si", 0.5, 0.5, 0.3835], ["Si", 0.6667, 0.8333, 0.3835], ["Si", 0.5, 1.0, 0.3835], ["Si", 0.6667, 0.3333, 0.3835], ["Si", 0.8333, 0.6667, 0.3835], ["Si", 0.8333, 0.1667, 0.3835], ["C", 0.1667, 0.6667, 0.3696], ["C", 0.3333, 0.0, 0.3696], ["C", 0.1667, 0.1667, 0.3696], ["C", 0.3333, 0.5, 0.3696], ["C", 0.5, 0.8333, 0.3696], ["C", 0.5, 0.3333, 0.3696], ["C", 0.6667, 0.6667, 0.3696], ["C", 0.8333, 0.0, 0.3696], ["C", 0.6667, 0.1667, 0.3696], ["C", 0.8333, 0.5, 0.3696], ["C", 0.0, 0.8333, 0.3696], ["C", 0.0, 0.3333, 0.3696], ["H", 0.1667, 0.6667, 0.3459], ["H", 0.3333, 0.0, 0.3459], ["H", 0.1667, 0.1667, 0.3459], ["H", 0.3333, 0.5, 0.3459], ["H", 0.5, 0.8333, 0.3459], ["H", 0.5, 0.3333, 0.3459], ["H", 0.6667, 0.6667, 0.3459], ["H", 0.8333, 0.0, 0.3459], ["H", 0.6667, 0.1667, 0.3459], ["H", 0.8333, 0.5, 0.3459], ["H", 0.0, 0.8333, 0.3459], ["H", 0.0, 0.3333, 0.3459], ["Si", 0.9968, 0.4997, 0.9986], ["Si", 0.1677, 0.8364, 0.0008], ["Si", 0.0056, 0.0083, 0.9993], ["Si", 0.1663, 0.3392, 0.0004], ["Si", 0.3299, 0.6657, 0.0016], ["Si", 0.3348, 0.1745, 0.0002], ["Si", 0.501, 0.5024, 0.9998], ["Si", 0.6664, 0.8353, 0.9986], ["Si", 0.499, 0.9996, 0.9998], ["Si", 0.6639, 0.3331, 0.0006], ["Si", 0.8362, 0.6732, 0.9998], ["Si", 0.832, 0.1656, 0.999], ["C", 0.163, 0.6669, 0.0142], ["C", 0.3349, 0.0045, 0.0132], ["C", 0.1685, 0.1728, 0.0142], ["C", 0.3348, 0.502, 0.0142], ["C", 0.4994, 0.8344, 0.0137], ["C", 0.5007, 0.3368, 0.0145], ["C", 0.6673, 0.6695, 0.0133], ["C", 0.8343, 0.0008, 0.0131], ["C", 0.6653, 0.1659, 0.0134], ["C", 0.8323, 0.5025, 0.0129], ["C", 0.0025, 0.8387, 0.0136], ["C", 0.9972, 0.3342, 0.0134], ["Si", 0.1654, 0.6663, 0.0558], ["Si", 0.3339, 0.0009, 0.0556], ["Si", 0.1668, 0.1677, 0.0558], ["Si", 0.3337, 0.5001, 0.0559], ["Si", 0.5003, 0.8338, 0.0556], ["Si", 0.5001, 0.3341, 0.056], ["Si", 0.6668, 0.6673, 0.0554], ["Si", 0.8336, 0.0001, 0.0552], ["Si", 0.6663, 0.1661, 0.0555], ["Si", 0.8334, 0.5006, 0.0553], ["Si", 0.0003, 0.8343, 0.0556], ["Si", 0.9993, 0.3333, 0.0554], ["C", 0.1667, 0.5, 0.0695], ["C", 0.3333, 0.8333, 0.0695], ["C", 0.1667, 1.0, 0.0695], ["C", 0.3333, 0.3333, 0.0695], ["C", 0.5, 0.6667, 0.0695], ["C", 0.5, 0.1667, 0.0695], ["C", 0.6667, 0.5, 0.0695], ["C", 0.8333, 0.8333, 0.0695], ["C", 0.6667, 1.0, 0.0695], ["C", 0.8333, 0.3333, 0.0695], ["C", 0.0, 0.6667, 0.0695], ["C", 0.0, 0.1667, 0.0695], ["Si", 0.1667, 0.5, 0.1114], ["Si", 0.3333, 0.8333, 0.1114], ["Si", 0.1667, 1.0, 0.1114], ["Si", 0.3333, 0.3333, 0.1114], ["Si", 0.5, 0.6667, 0.1114], ["Si", 0.5, 0.1667, 0.1114], ["Si", 0.6667, 0.5, 0.1114], ["Si", 0.8333, 0.8333, 0.1114], ["Si", 0.6667, 1.0, 0.1114], ["Si", 0.8333, 0.3333, 0.1114], ["Si", 0.0, 0.6667, 0.1114], ["Si", 0.0, 0.1667, 0.1114], ["C", 0.1667, 0.6667, 0.1254], ["C", 0.3333, 0.0, 0.1254], ["C", 0.1667, 0.1667, 0.1254], ["C", 0.3333, 0.5, 0.1254], ["C", 0.5, 0.8333, 0.1254], ["C", 0.5, 0.3333, 0.1254], ["C", 0.6667, 0.6667, 0.1254], ["C", 0.8333, 0.0, 0.1254], ["C", 0.6667, 0.1667, 0.1254], ["C", 0.8333, 0.5, 0.1254], ["C", 0.0, 0.8333, 0.1254], ["C", 0.0, 0.3333, 0.1254], ["Si", 0.1667, 0.6667, 0.1672], ["Si", 0.3333, 0.0, 0.1672], ["Si", 0.1667, 0.1667, 0.1672], ["Si", 0.3333, 0.5, 0.1672], ["Si", 0.5, 0.8333, 0.1672], ["Si", 0.5, 0.3333, 0.1672], ["Si", 0.6667, 0.6667, 0.1672], ["Si", 0.8333, 0.0, 0.1672], ["Si", 0.6667, 0.1667, 0.1672], ["Si", 0.8333, 0.5, 0.1672], ["Si", 0.0, 0.8333, 0.1672], ["Si", 0.0, 0.3333, 0.1672], ["C", 1.0, 0.5, 0.181], ["C", 0.1667, 0.8333, 0.181], ["C", 0.0, 0.0, 0.181], ["C", 0.1667, 0.3333, 0.181], ["C", 0.3333, 0.6667, 0.181], ["C", 0.3333, 0.1667, 0.181], ["C", 0.5, 0.5, 0.181], ["C", 0.6667, 0.8333, 0.181], ["C", 0.5, 1.0, 0.181], ["C", 0.6667, 0.3333, 0.181], ["C", 0.8333, 0.6667, 0.181], ["C", 0.8333, 0.1667, 0.181], ["Si", 1.0, 0.5, 0.2229], ["Si", 0.1667, 0.8333, 0.2229], ["Si", 0.0, 0.0, 0.2229], ["Si", 0.1667, 0.3333, 0.2229], ["Si", 0.3333, 0.6667, 0.2229], ["Si", 0.3333, 0.1667, 0.2229], ["Si", 0.5, 0.5, 0.2229], ["Si", 0.6667, 0.8333, 0.2229], ["Si", 0.5, 1.0, 0.2229], ["Si", 0.6667, 0.3333, 0.2229], ["Si", 0.8333, 0.6667, 0.2229], ["Si", 0.8333, 0.1667, 0.2229], ["C", 0.1667, 0.6667, 0.2368], ["C", 0.3333, 0.0, 0.2368], ["C", 0.1667, 0.1667, 0.2368], ["C", 0.3333, 0.5, 0.2368], ["C", 0.5, 0.8333, 0.2368], ["C", 0.5, 0.3333, 0.2368], ["C", 0.6667, 0.6667, 0.2368], ["C", 0.8333, 0.0, 0.2368], ["C", 0.6667, 0.1667, 0.2368], ["C", 0.8333, 0.5, 0.2368], ["C", 0.0, 0.8333, 0.2368], ["C", 0.0, 0.3333, 0.2368], ["H", 0.1667, 0.6667, 0.2605], ["H", 0.3333, 0.0, 0.2605], ["H", 0.1667, 0.1667, 0.2605], ["H", 0.3333, 0.5, 0.2605], ["H", 0.5, 0.8333, 0.2605], ["H", 0.5, 0.3333, 0.2605], ["H", 0.6667, 0.6667, 0.2605], ["H", 0.8333, 0.0, 0.2605], ["H", 0.6667, 0.1667, 0.2605], ["H", 0.8333, 0.5, 0.2605], ["H", 0.0, 0.8333, 0.2605], ["H", 0.0, 0.3333, 0.2605], ["Sc", 0.0583, 0.6806, 0.7733], ["O", 0.6689, 0.3196, 0.6428], ["O", 0.2093, 0.7223, 0.8566], ["Ga", 0.5135, 0.6465, 0.7327], ["O", 0.1826, 0.2241, 0.8536], ["Sc", 0.4115, 0.8331, 0.7662], ["O", 0.5226, 0.0244, 0.7417], ["O", 0.7816, 0.2619, 0.8469], ["Ga", 0.3208, 0.8181, 0.9454], ["O", 0.4164, 0.6532, 0.8501], ["O", 0.3419, 0.1978, 0.9641], ["O", 0.1027, 0.7991, 0.9069], ["Ga", 0.073, 0.3003, 0.8687], ["O", 0.8208, 0.1566, 0.9631], ["Ga", 0.3411, 0.4941, 0.6685], ["O", 0.9897, 0.4915, 0.9622], ["Ga", 0.8042, 0.8016, 0.7596], ["O", 0.9944, 0.4853, 0.9034], ["Sc", 0.2777, 0.8858, 0.8258], ["O", 0.0119, 0.4988, 0.7506], ["Sc", 0.112, 0.057, 0.8248], ["O", 0.7459, 0.7055, 0.7964], ["O", 0.05, 0.1352, 0.7912], ["O", 0.3382, 0.6663, 0.6446], ["O", 0.1767, 0.8352, 0.6415], ["O", 0.3735, 0.2661, 0.9104], ["O", 0.6628, 0.3469, 0.7456], ["Ga", 0.9892, 0.847, 0.705], ["O", 0.0986, 0.052, 0.9049], ["O", 0.5043, 0.5188, 0.6435], ["O", 0.8312, 0.8201, 0.9109], ["O", 0.6768, 0.4875, 0.9202], ["O", 0.8324, 0.1713, 0.6438], ["Sc", 0.8116, 0.4063, 0.9295], ["Ga", 0.494, 0.8276, 0.6718], ["Ga", 0.6972, 0.1923, 0.7432], ["O", 0.8912, 0.5545, 0.8029], ["O", 0.1702, 0.9972, 0.6912], ["O", 0.509, 0.502, 0.9631], ["Ga", 0.7075, 0.1168, 0.8784], ["O", 0.6519, 0.991, 0.6872], ["Sc", 0.1477, 0.6736, 0.6715], ["O", 0.2802, 0.0478, 0.8489], ["O", 0.8118, 0.2904, 0.7043], ["O", 0.4659, 0.1518, 0.6927], ["Ga", 0.1688, 0.1626, 0.6706], ["Sc", 0.6184, 0.1463, 0.8156], ["O", 0.4959, 0.6576, 0.6907], ["Ga", 0.049, 0.6521, 0.8821], ["Sc", 0.995, 0.2939, 0.788], ["Sc", 0.6465, 0.174, 0.6725], ["O", 0.2362, 0.6911, 0.7987], ["O", 0.8939, 0.1304, 0.8777], ["Ga", 0.1215, 0.1395, 0.752], ["Ga", 0.1654, 0.4903, 0.7337], ["O", 0.8218, 0.6646, 0.6421], ["O", 0.4459, 0.9771, 0.7991], ["Ga", 0.2445, 0.5921, 0.8321], ["Sc", 0.1842, 0.2134, 0.9362], ["O", 0.848, 0.6948, 0.9633], ["Ga", 0.3238, 0.9998, 0.6639], ["Sc", 0.6795, 0.4935, 0.7784], ["O", 0.3435, 0.6336, 0.7455], ["Sc", 0.8918, 0.7341, 0.8263], ["Sc", 0.8247, 0.985, 0.6712], ["Ga", 0.2685, 0.1527, 0.8796], ["O", 0.3186, 0.3348, 0.6907], ["O", 0.6261, 0.9309, 0.9043], ["Sc", 0.8336, 0.5015, 0.7181], ["O", 0.6616, 0.8335, 0.9624], ["O", 0.7009, 0.2021, 0.914], ["O", 0.0039, 0.6819, 0.6983], ["O", 0.0328, 0.0271, 0.9633], ["O", 0.3081, 0.1475, 0.6425], ["O", 0.1564, 0.3534, 0.9061], ["Ga", 0.512, 0.3444, 0.9408], ["O", 0.0893, 0.8591, 0.8067], ["O", 0.8776, 0.5954, 0.8599], ["O", 0.1682, 0.3534, 0.9642], ["O", 0.3005, 0.164, 0.7434], ["O", 0.7816, 0.1943, 0.7803], ["O", 0.3118, 0.6588, 0.9657], ["O", 0.6551, 0.8322, 0.6427], ["O", 0.2328, 0.8312, 0.7506], ["O", 0.3351, 0.8491, 0.6882], ["O", 0.174, 0.3413, 0.6436], ["O", 0.6636, 0.4915, 0.6957], ["Sc", 0.4769, 0.3373, 0.7174], ["O", 0.6456, 0.8169, 0.75], ["Ga", 0.9157, 0.9717, 0.8852], ["Sc", 0.4433, 0.8053, 0.8772], ["O", 0.6522, 0.3228, 0.9644], ["O", 0.9381, 0.918, 0.848], ["O", 0.4892, 0.0022, 0.6421], ["O", 0.8103, 0.8077, 0.6913], ["O", 0.0109, 0.4968, 0.6441], ["Sc", 0.0172, 0.8609, 0.9352], ["Ga", 0.6694, 0.0346, 0.939], ["Ga", 0.6809, 0.6319, 0.6694], ["O", 0.1057, 0.3087, 0.7498], ["O", 0.1667, 0.5017, 0.6923], ["O", 0.4919, 0.9818, 0.9617], ["O", 0.0048, 0.0191, 0.6429], ["O", 0.1768, 0.842, 0.964], ["O", 0.8532, 0.6526, 0.7495], ["Ga", 0.8008, 0.4335, 0.8355], ["O", 0.5239, 0.4943, 0.7489], ["O", 0.3078, 0.714, 0.9127], ["Sc", 0.9881, 0.3229, 0.6737], ["O", 0.6244, 0.3425, 0.813], ["Sc", 0.6831, 0.6739, 0.9371], ["Sc", 0.3339, 0.0054, 0.7256], ["Sc", 0.1566, 0.5045, 0.9323], ["O", 0.982, 0.9434, 0.7415], ["O", 0.0063, 0.1589, 0.6895], ["O", 0.5438, 0.0043, 0.8541], ["O", 0.0862, 0.4041, 0.8326]]}, "structure_after_r2scan": {"lattice_angstrom": [[9.228, 5.328, 0.0], [-9.228, 5.328, 0.0], [0.0, 0.0, 45.191]], "sites_fractional": [["Si", 0.9999, 0.498, 0.6075], ["Si", 0.1666, 0.8322, 0.6055], ["Si", 0.0014, 0.0009, 0.6068], ["Si", 0.168, 0.3336, 0.6063], ["Si", 0.3347, 0.6662, 0.607], ["Si", 0.3306, 0.1649, 0.6059], ["Si", 0.502, 0.5013, 0.6065], ["Si", 0.665, 0.831, 0.6062], ["Si", 0.4992, 0.0006, 0.6052], ["Si", 0.6682, 0.3318, 0.6074], ["Si", 0.8313, 0.6648, 0.6068], ["Si", 0.8327, 0.1658, 0.6067], ["C", 0.1671, 0.6646, 0.5931], ["C", 0.3328, 0.0, 0.5919], ["C", 0.1666, 0.1677, 0.5923], ["C", 0.334, 0.5002, 0.593], ["C", 0.499, 0.8327, 0.5928], ["C", 0.5, 0.3328, 0.5936], ["C", 0.6662, 0.6662, 0.5921], ["C", 0.8328, 0.9988, 0.5932], ["C", 0.6672, 0.1654, 0.5923], ["C", 0.8346, 0.4992, 0.5932], ["C", 0.9998, 0.8329, 0.5931], ["C", 0.0002, 0.3321, 0.5932], ["Si", 0.1665, 0.6659, 0.551], ["Si", 0.3332, 0.0002, 0.5504], ["Si", 0.1665, 0.1669, 0.5507], ["Si", 0.3334, 0.5001, 0.5509], ["Si", 0.4996, 0.8329, 0.5508], ["Si", 0.5002, 0.3333, 0.5512], ["Si", 0.6666, 0.6665, 0.5507], ["Si", 0.8331, 0.9997, 0.551], ["Si", 0.667, 0.1665, 0.5507], ["Si", 0.8337, 0.4997, 0.5513], ["Si", 0.9997, 0.8331, 0.551], ["Si", 0.9998, 0.333, 0.551], ["C", 0.1667, 0.5, 0.5369], ["C", 0.3333, 0.8333, 0.5369], ["C", 0.1667, 1.0, 0.5369], ["C", 0.3333, 0.3333, 0.5369], ["C", 0.5, 0.6667, 0.5369], ["C", 0.5, 0.1667, 0.5369], ["C", 0.6667, 0.5, 0.5369], ["C", 0.8333, 0.8333, 0.5369], ["C", 0.6667, 1.0, 0.5369], ["C", 0.8333, 0.3333, 0.5369], ["C", 0.0, 0.6667, 0.5369], ["C", 0.0, 0.1667, 0.5369], ["Si", 0.1667, 0.5, 0.495], ["Si", 0.3333, 0.8333, 0.495], ["Si", 0.1667, 1.0, 0.495], ["Si", 0.3333, 0.3333, 0.495], ["Si", 0.5, 0.6667, 0.495], ["Si", 0.5, 0.1667, 0.495], ["Si", 0.6667, 0.5, 0.495], ["Si", 0.8333, 0.8333, 0.495], ["Si", 0.6667, 1.0, 0.495], ["Si", 0.8333, 0.3333, 0.495], ["Si", 0.0, 0.6667, 0.495], ["Si", 0.0, 0.1667, 0.495], ["C", 0.1667, 0.6667, 0.481], ["C", 0.3333, 0.0, 0.481], ["C", 0.1667, 0.1667, 0.481], ["C", 0.3333, 0.5, 0.481], ["C", 0.5, 0.8333, 0.481], ["C", 0.5, 0.3333, 0.481], ["C", 0.6667, 0.6667, 0.481], ["C", 0.8333, 0.0, 0.481], ["C", 0.6667, 0.1667, 0.481], ["C", 0.8333, 0.5, 0.481], ["C", 0.0, 0.8333, 0.481], ["C", 0.0, 0.3333, 0.481], ["Si", 0.1667, 0.6667, 0.4393], ["Si", 0.3333, 0.0, 0.4393], ["Si", 0.1667, 0.1667, 0.4393], ["Si", 0.3333, 0.5, 0.4393], ["Si", 0.5, 0.8333, 0.4393], ["Si", 0.5, 0.3333, 0.4393], ["Si", 0.6667, 0.6667, 0.4393], ["Si", 0.8333, 0.0, 0.4393], ["Si", 0.6667, 0.1667, 0.4393], ["Si", 0.8333, 0.5, 0.4393], ["Si", 0.0, 0.8333, 0.4393], ["Si", 0.0, 0.3333, 0.4393], ["C", 1.0, 0.5, 0.4255], ["C", 0.1667, 0.8333, 0.4255], ["C", 0.0, 0.0, 0.4255], ["C", 0.1667, 0.3333, 0.4255], ["C", 0.3333, 0.6667, 0.4255], ["C", 0.3333, 0.1667, 0.4255], ["C", 0.5, 0.5, 0.4255], ["C", 0.6667, 0.8333, 0.4255], ["C", 0.5, 1.0, 0.4255], ["C", 0.6667, 0.3333, 0.4255], ["C", 0.8333, 0.6667, 0.4255], ["C", 0.8333, 0.1667, 0.4255], ["Si", 1.0, 0.5, 0.3835], ["Si", 0.1667, 0.8333, 0.3835], ["Si", 0.0, 0.0, 0.3835], ["Si", 0.1667, 0.3333, 0.3835], ["Si", 0.3333, 0.6667, 0.3835], ["Si", 0.3333, 0.1667, 0.3835], ["Si", 0.5, 0.5, 0.3835], ["Si", 0.6667, 0.8333, 0.3835], ["Si", 0.5, 1.0, 0.3835], ["Si", 0.6667, 0.3333, 0.3835], ["Si", 0.8333, 0.6667, 0.3835], ["Si", 0.8333, 0.1667, 0.3835], ["C", 0.1667, 0.6667, 0.3696], ["C", 0.3333, 0.0, 0.3696], ["C", 0.1667, 0.1667, 0.3696], ["C", 0.3333, 0.5, 0.3696], ["C", 0.5, 0.8333, 0.3696], ["C", 0.5, 0.3333, 0.3696], ["C", 0.6667, 0.6667, 0.3696], ["C", 0.8333, 0.0, 0.3696], ["C", 0.6667, 0.1667, 0.3696], ["C", 0.8333, 0.5, 0.3696], ["C", 0.0, 0.8333, 0.3696], ["C", 0.0, 0.3333, 0.3696], ["H", 0.1667, 0.6667, 0.3459], ["H", 0.3333, 0.0, 0.3459], ["H", 0.1667, 0.1667, 0.3459], ["H", 0.3333, 0.5, 0.3459], ["H", 0.5, 0.8333, 0.3459], ["H", 0.5, 0.3333, 0.3459], ["H", 0.6667, 0.6667, 0.3459], ["H", 0.8333, 0.0, 0.3459], ["H", 0.6667, 0.1667, 0.3459], ["H", 0.8333, 0.5, 0.3459], ["H", 0.0, 0.8333, 0.3459], ["H", 0.0, 0.3333, 0.3459], ["Si", 0.9961, 0.497, 0.9988], ["Si", 0.1672, 0.8338, 0.0008], ["Si", 0.0049, 0.0056, 0.9993], ["Si", 0.1659, 0.3366, 0.0004], ["Si", 0.3295, 0.663, 0.0017], ["Si", 0.3342, 0.1719, 0.0002], ["Si", 0.5007, 0.5, 0.9998], ["Si", 0.6661, 0.8336, 0.9986], ["Si", 0.4981, 0.9971, 0.9997], ["Si", 0.6631, 0.3302, 0.0006], ["Si", 0.8357, 0.6707, 0.9998], ["Si", 0.8314, 0.1637, 0.9989], ["C", 0.1628, 0.6648, 0.0142], ["C", 0.3343, 0.0023, 0.0131], ["C", 0.1677, 0.1703, 0.0142], ["C", 0.3345, 0.4998, 0.0142], ["C", 0.4989, 0.8322, 0.0136], ["C", 0.5003, 0.3347, 0.0145], ["C", 0.667, 0.6678, 0.0131], ["C", 0.8341, 0.9991, 0.0129], ["C", 0.6648, 0.1638, 0.0134], ["C", 0.8316, 0.5003, 0.0129], ["C", 0.002, 0.8363, 0.0136], ["C", 0.997, 0.332, 0.0134], ["Si", 0.1652, 0.6658, 0.0558], ["Si", 0.3339, 0.0007, 0.0555], ["Si", 0.1667, 0.1674, 0.0557], ["Si", 0.3338, 0.4997, 0.0558], ["Si", 0.5002, 0.8333, 0.0555], ["Si", 0.4999, 0.3337, 0.0559], ["Si", 0.6666, 0.667, 0.0553], ["Si", 0.8336, 0.9997, 0.0551], ["Si", 0.6661, 0.1656, 0.0555], ["Si", 0.8332, 0.5002, 0.0552], ["Si", 0.0003, 0.8339, 0.0555], ["Si", 0.9991, 0.3328, 0.0553], ["C", 0.1667, 0.5, 0.0695], ["C", 0.3333, 0.8333, 0.0695], ["C", 0.1667, 1.0, 0.0695], ["C", 0.3333, 0.3333, 0.0695], ["C", 0.5, 0.6667, 0.0695], ["C", 0.5, 0.1667, 0.0695], ["C", 0.6667, 0.5, 0.0695], ["C", 0.8333, 0.8333, 0.0695], ["C", 0.6667, 1.0, 0.0695], ["C", 0.8333, 0.3333, 0.0695], ["C", 0.0, 0.6667, 0.0695], ["C", 0.0, 0.1667, 0.0695], ["Si", 0.1667, 0.5, 0.1114], ["Si", 0.3333, 0.8333, 0.1114], ["Si", 0.1667, 1.0, 0.1114], ["Si", 0.3333, 0.3333, 0.1114], ["Si", 0.5, 0.6667, 0.1114], ["Si", 0.5, 0.1667, 0.1114], ["Si", 0.6667, 0.5, 0.1114], ["Si", 0.8333, 0.8333, 0.1114], ["Si", 0.6667, 1.0, 0.1114], ["Si", 0.8333, 0.3333, 0.1114], ["Si", 0.0, 0.6667, 0.1114], ["Si", 0.0, 0.1667, 0.1114], ["C", 0.1667, 0.6667, 0.1254], ["C", 0.3333, 0.0, 0.1254], ["C", 0.1667, 0.1667, 0.1254], ["C", 0.3333, 0.5, 0.1254], ["C", 0.5, 0.8333, 0.1254], ["C", 0.5, 0.3333, 0.1254], ["C", 0.6667, 0.6667, 0.1254], ["C", 0.8333, 0.0, 0.1254], ["C", 0.6667, 0.1667, 0.1254], ["C", 0.8333, 0.5, 0.1254], ["C", 0.0, 0.8333, 0.1254], ["C", 0.0, 0.3333, 0.1254], ["Si", 0.1667, 0.6667, 0.1672], ["Si", 0.3333, 0.0, 0.1672], ["Si", 0.1667, 0.1667, 0.1672], ["Si", 0.3333, 0.5, 0.1672], ["Si", 0.5, 0.8333, 0.1672], ["Si", 0.5, 0.3333, 0.1672], ["Si", 0.6667, 0.6667, 0.1672], ["Si", 0.8333, 0.0, 0.1672], ["Si", 0.6667, 0.1667, 0.1672], ["Si", 0.8333, 0.5, 0.1672], ["Si", 0.0, 0.8333, 0.1672], ["Si", 0.0, 0.3333, 0.1672], ["C", 1.0, 0.5, 0.181], ["C", 0.1667, 0.8333, 0.181], ["C", 0.0, 0.0, 0.181], ["C", 0.1667, 0.3333, 0.181], ["C", 0.3333, 0.6667, 0.181], ["C", 0.3333, 0.1667, 0.181], ["C", 0.5, 0.5, 0.181], ["C", 0.6667, 0.8333, 0.181], ["C", 0.5, 1.0, 0.181], ["C", 0.6667, 0.3333, 0.181], ["C", 0.8333, 0.6667, 0.181], ["C", 0.8333, 0.1667, 0.181], ["Si", 1.0, 0.5, 0.2229], ["Si", 0.1667, 0.8333, 0.2229], ["Si", 0.0, 0.0, 0.2229], ["Si", 0.1667, 0.3333, 0.2229], ["Si", 0.3333, 0.6667, 0.2229], ["Si", 0.3333, 0.1667, 0.2229], ["Si", 0.5, 0.5, 0.2229], ["Si", 0.6667, 0.8333, 0.2229], ["Si", 0.5, 1.0, 0.2229], ["Si", 0.6667, 0.3333, 0.2229], ["Si", 0.8333, 0.6667, 0.2229], ["Si", 0.8333, 0.1667, 0.2229], ["C", 0.1667, 0.6667, 0.2368], ["C", 0.3333, 0.0, 0.2368], ["C", 0.1667, 0.1667, 0.2368], ["C", 0.3333, 0.5, 0.2368], ["C", 0.5, 0.8333, 0.2368], ["C", 0.5, 0.3333, 0.2368], ["C", 0.6667, 0.6667, 0.2368], ["C", 0.8333, 0.0, 0.2368], ["C", 0.6667, 0.1667, 0.2368], ["C", 0.8333, 0.5, 0.2368], ["C", 0.0, 0.8333, 0.2368], ["C", 0.0, 0.3333, 0.2368], ["H", 0.1667, 0.6667, 0.2605], ["H", 0.3333, 0.0, 0.2605], ["H", 0.1667, 0.1667, 0.2605], ["H", 0.3333, 0.5, 0.2605], ["H", 0.5, 0.8333, 0.2605], ["H", 0.5, 0.3333, 0.2605], ["H", 0.6667, 0.6667, 0.2605], ["H", 0.8333, 0.0, 0.2605], ["H", 0.6667, 0.1667, 0.2605], ["H", 0.8333, 0.5, 0.2605], ["H", 0.0, 0.8333, 0.2605], ["H", 0.0, 0.3333, 0.2605], ["Sc", 0.0687, 0.6713, 0.775], ["O", 0.6707, 0.3184, 0.6428], ["O", 0.2098, 0.7142, 0.8571], ["Ga", 0.5268, 0.643, 0.7325], ["O", 0.1776, 0.2156, 0.8536], ["Sc", 0.4142, 0.826, 0.767], ["O", 0.529, 0.016, 0.7414], ["O", 0.7772, 0.2484, 0.8475], ["Ga", 0.3188, 0.8123, 0.9457], ["O", 0.4138, 0.6388, 0.8513], ["O", 0.3404, 0.1942, 0.9641], ["O", 0.1035, 0.796, 0.9064], ["Ga", 0.0667, 0.2902, 0.8687], ["O", 0.8192, 0.1541, 0.9629], ["Ga", 0.3438, 0.4893, 0.6683], ["O", 0.9879, 0.4863, 0.9623], ["Ga", 0.8187, 0.7923, 0.7593], ["O", 0.9914, 0.4764, 0.904], ["Sc", 0.2922, 0.8873, 0.8279], ["O", 0.0379, 0.4804, 0.7579], ["Sc", 0.116, 0.0503, 0.8245], ["O", 0.7576, 0.6986, 0.7959], ["O", 0.0594, 0.1308, 0.7906], ["O", 0.3409, 0.6642, 0.6447], ["O", 0.1797, 0.8324, 0.6418], ["O", 0.3724, 0.2625, 0.9105], ["O", 0.6666, 0.3397, 0.7443], ["Ga", 0.997, 0.8421, 0.7042], ["O", 0.0986, 0.0461, 0.9048], ["O", 0.5033, 0.5146, 0.6431], ["O", 0.8313, 0.8117, 0.9107], ["O", 0.677, 0.4797, 0.9203], ["O", 0.8341, 0.1686, 0.6438], ["Sc", 0.8067, 0.3906, 0.9299], ["Ga", 0.498, 0.8237, 0.6717], ["Ga", 0.7024, 0.1859, 0.7423], ["O", 0.8982, 0.5463, 0.8034], ["O", 0.1757, 0.9941, 0.6908], ["O", 0.5098, 0.4988, 0.963], ["Ga", 0.7006, 0.1012, 0.8786], ["O", 0.6554, 0.9875, 0.687], ["Sc", 0.1537, 0.6699, 0.6712], ["O", 0.2868, 0.049, 0.8491], ["O", 0.8176, 0.2898, 0.7035], ["O", 0.4706, 0.1468, 0.6926], ["Ga", 0.171, 0.1585, 0.6701], ["Sc", 0.6253, 0.1404, 0.8145], ["O", 0.503, 0.6538, 0.6903], ["Ga", 0.0505, 0.6444, 0.883], ["Sc", 0.0049, 0.2966, 0.7854], ["Sc", 0.6506, 0.1705, 0.6714], ["O", 0.2509, 0.692, 0.7998], ["O", 0.889, 0.1177, 0.8776], ["Ga", 0.131, 0.1292, 0.7522], ["Ga", 0.181, 0.4817, 0.7341], ["O", 0.8207, 0.661, 0.6422], ["O", 0.4489, 0.9773, 0.7982], ["Ga", 0.2439, 0.5837, 0.8328], ["Sc", 0.1811, 0.2065, 0.9365], ["O", 0.8467, 0.6912, 0.9633], ["Ga", 0.3277, 0.9979, 0.6636], ["Sc", 0.6868, 0.4848, 0.7782], ["O", 0.3572, 0.6306, 0.7454], ["Sc", 0.8989, 0.7266, 0.827], ["Sc", 0.8288, 0.9815, 0.6713], ["Ga", 0.2683, 0.1505, 0.8797], ["O", 0.3212, 0.3299, 0.6905], ["O", 0.6228, 0.9178, 0.9044], ["Sc", 0.8254, 0.4961, 0.7153], ["O", 0.6626, 0.8334, 0.9621], ["O", 0.6952, 0.1874, 0.9139], ["O", 0.0086, 0.6751, 0.6983], ["O", 0.0313, 0.0217, 0.9632], ["O", 0.3101, 0.145, 0.6424], ["O", 0.1501, 0.3441, 0.9062], ["Ga", 0.5099, 0.3384, 0.941], ["O", 0.0979, 0.8509, 0.8078], ["O", 0.8808, 0.5855, 0.8602], ["O", 0.1676, 0.3483, 0.9642], ["O", 0.3107, 0.1554, 0.7434], ["O", 0.7883, 0.1898, 0.7791], ["O", 0.3112, 0.6544, 0.9658], ["O", 0.6575, 0.8275, 0.6428], ["O", 0.237, 0.8194, 0.7502], ["O", 0.3401, 0.8461, 0.688], ["O", 0.1762, 0.3389, 0.6436], ["O", 0.6601, 0.4905, 0.6951], ["Sc", 0.4754, 0.3277, 0.7176], ["O", 0.6646, 0.8114, 0.7488], ["Ga", 0.9165, 0.9627, 0.8849], ["Sc", 0.4411, 0.7913, 0.8781], ["O", 0.6495, 0.3172, 0.9646], ["O", 0.9407, 0.9109, 0.8476], ["O", 0.4917, 0.0006, 0.642], ["O", 0.8183, 0.8055, 0.6911], ["O", 0.0145, 0.4951, 0.6441], ["Sc", 0.017, 0.8547, 0.9354], ["Ga", 0.6686, 0.0187, 0.9399], ["Ga", 0.6788, 0.6332, 0.6687], ["O", 0.1191, 0.2968, 0.7477], ["O", 0.1719, 0.4983, 0.6929], ["O", 0.4899, 0.9761, 0.9617], ["O", 0.0066, 0.0165, 0.6427], ["O", 0.1753, 0.837, 0.964], ["O", 0.8612, 0.638, 0.7494], ["Ga", 0.8075, 0.4243, 0.8358], ["O", 0.5302, 0.4872, 0.749], ["O", 0.3027, 0.7066, 0.913], ["Sc", 0.9928, 0.3205, 0.6733], ["O", 0.6329, 0.3357, 0.8124], ["Sc", 0.6828, 0.6658, 0.9368], ["Sc", 0.3415, 0.9957, 0.7254], ["Sc", 0.1528, 0.4961, 0.9333], ["O", 0.9959, 0.9325, 0.7416], ["O", 0.0092, 0.1558, 0.6892], ["O", 0.5363, 0.9882, 0.8535], ["O", 0.0835, 0.3972, 0.8325]]}, "definitions": "The barrier for holes is the channel's valence edge less the insulator's, and that for electrons is the insulator's conduction edge less the channel's. By our own rule, the glass's valence edge passes over one filled level for every 20 anions, which in oxides usually puts it 0.2 to 0.7 eV under the highest, and with nitrogen can put it further. Its conduction edge passes over up to as many empty levels that are spread over fewer than ten atoms.", "run_times": ["r²SCAN and HSE06 on the channel's crystal (8 atoms): 8 s on 16 vCPUs (Intel Xeon).", "melt, quench and vibrations of the glass with PET-MAD, 6 runs (115 atoms): 1,742 to 2,979 s each on 4 vCPUs (AMD EPYC, Intel Xeon).", "r²SCAN relaxation of the glass in the DFT code, 6 runs (115 atoms): 110 to 466 s each on 16 vCPUs (AMD EPYC, Intel Xeon).", "levels of the glass in the DFT code, once with HSE06 and twice with dielectric-dependent PBE0, 6 runs (115 atoms): 327 to 579 s each on 16 vCPUs (AMD EPYC).", "melt and quench of the insulator on the channel with PET-MAD, 10 runs (285 atoms): 1,479 to 2,262 s each on 16 vCPUs (AMD EPYC).", "r²SCAN relaxation of the stack in the DFT code, 10 runs (381 atoms): 180 to 506 s each on 16 vCPUs (AMD EPYC, Intel Xeon)."]}